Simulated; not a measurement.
{"formula": "Mn2NiSi", "space_group": "F-43m", "property": "plasma frequency and Fermi velocity", "method": {"name": "r²SCAN", "program": "The DFT code and BoltzTraP2 26.3.1", "known_error": "In our tests on 28 metals, its plasma frequencies missed the measured ones by 13% in the median and were mostly too high, most of all in the magnets Fe and FeSn, at 1.7 and 2.6 times the measured."}, "notes": ["BoltzTraP2 interpolated the bands from 145 irreducible k-points. The sums over the Fermi surface are at 300 K, without spin–orbit coupling. The plasma frequency is Drude's, unscreened. All electrons are taken to have one mean free path λ, which isn't calculated. Correlations that make electrons heavier are left out.", "These are the figures of the magnetic order that is given, and can change much with that order.", "The remaining notes are on the crystal's structure and ground state.", "r²SCAN can give a metal moments that are too large, or that the real one lacks, and can choose the wrong order.", "r²SCAN's large moments on Mn made several metals' volumes over 5% too large in our tests."], "caution": "The crystal's structure or ground state is in some doubt; see the notes after the results.", "structure": {"cell": {"a": 5.769}, "sites": [["Mn", "4a", 0, 0, 0], ["Mn", "4c", 0.25, 0.25, 0.25], ["Ni", "4b", 0.5, 0.5, 0.5], ["Si", "4d", 0.75, 0.75, 0.75]], "relaxed_in": "r²SCAN", "starting_structure": "a calculated one from the Materials Project"}, "values": {"plasma_frequency_eV": 3.67, "rms_fermi_velocity_1e5_m_per_s": 3.14, "resistivity_times_mean_free_path_1e-16_ohm_m2": 12.8, "spin_polarisation_of_current_percent": -11}, "ground_state": {"method": "r²SCAN", "program": "dft", "energy_above_hull_meV_per_atom": 124, "magnetic_order": "ferrimagnetic"}, "notes_on_the_results": {"notes": ["The mean plasma frequency is 2.45 eV for the majority spin and 2.74 eV for the minority spin, which add in squares. In these sums the two spins have 0.27 and 0.36 states per eV and atom, with root-mean-square velocities of 3.19 and 3.10 × 10⁵ m/s. With one relaxation time, the current's spin polarisation is 11%, in favour of the minority spin.", "The remaining notes are on the crystal's structure and ground state.", "Learned potentials relaxed some other structures of this formula and put them higher, and DFT didn't calculate them, so one may still be lower."]}, "run_times": {"this_property": ["r²SCAN single point with band energies, 2 runs (4 atoms, 6,912 k-points, spin-polarised): 30 s (bands at 72 k-points) and 33 s (bands at 145 k-points) on 4 vCPUs (Intel Xeon).", "r²SCAN single point with band energies (4 atoms, 6,912 k-points, bands at 320 k-points, spin-polarised): 13 s on 16 vCPUs (Intel Xeon).", "BoltzTraP2, band interpolation and Boltzmann transport, 2 runs (4 atoms, 8 bands): 8 s (145 irreducible k-points) and 10 s (72 irreducible k-points) on 4 vCPUs (AMD EPYC).", "Together these used 8.9 vCPU-minutes."]}}